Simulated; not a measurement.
{"formula": "ThRuIn", "space_group": "C2/m", "property": "Mössbauer parameters", "of": {"nucleus": "99Ru"}, "method": {"name": "r²SCAN", "program": "dft", "known_error": "In our tests its isomer shifts missed 11 measured ones by 0.06 mm/s on average, of a range of 1.9."}, "notes": ["The parameters are for atoms at rest. Velocities are for the γ ray of 89.4 keV. The coupling is eQVzz, for the excited level's tabulated quadrupole moment Q of +231 mb (Stone, IAEA, INDC(NDS)-0833, 2021).", "The isomer shift is against Ru metal, from the density at the nucleus by a straight line that is fitted to the measured shifts of 11 sites. Four of those are complex ions, which we calculated in salts of our own choice. We haven't compared this nucleus's calculated couplings with measured ones.", "Spin–orbit coupling is left out, which can move the gradients at and beside Th and In. In our tests it moved some heavy elements' by next to nothing, and Bi's in Bi₂Se₃ by over half."], "structure": {"cell": {"a": 11.604, "b": 4.846, "c": 5.089, "beta": 102.88}, "sites": [["Th", "4i", 0.1347, 0, 0.3138], ["Ru", "4i", 0.1952, 0, 0.8361], ["In", "4i", 0.4189, 0, 0.2041]], "relaxed_in": "r²SCAN", "starting_structure": "a calculated one from the Open Quantum Materials Database"}, "values": {"sites": {"Ru": {"isomer_shift_mm_per_s": -0.25, "quadrupole_coupling_mm_per_s": 1.54, "Vzz_1e21_V_per_m2": 19.9, "asymmetry": 0.56, "Vzz_axis": "along c (towards a neighbouring Th)"}}}, "ground_state": {"method": "r²SCAN", "program": "dft", "energy_above_hull_meV_per_atom": 0, "magnetic_order": "none"}, "notes_on_the_results": {"notes": ["By Löwdin's projections, Ru's d orbitals hold 7.46 electrons, and dxy + dx²−y² − (dxz + dyz)/2 − dz² is +0.02, with z along the axis of Vzz. These counts move charge from anions to cations, so they compare only between sites with like neighbours, and to about 0.03 electron. A positive imbalance makes Vzz more positive, but uneven p orbitals, which aren't counted, often outweigh it."]}, "run_times": {"this_property": ["r²SCAN single point with electric field gradients, 2 runs (6 atoms): 29 s (1,620 k-points) and 30 s (3,024 k-points) on 16 vCPUs (Intel Xeon).", "r²SCAN single point (6 atoms, 720 k-points): 79 s on 4 vCPUs (Intel Xeon).", "Together these used 21 vCPU-minutes."]}}